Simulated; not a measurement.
{"material": "amorphous ZrSiO₄", "defect": "Ge in place of Si", "method": "These results are calculated by density functional theory, in the hybrid HSE06 unless a key names another functional. The film is modelled by 6 periodic cells, with no surface, which were chosen from 8 for a low energy, a wide gap and few dangling bonds. First the learned potential PET-MAD-S 1.6 quenched them from the melt at about 70 K/ps, with springs to keep hot anions from pairing. r²SCAN then aged each by keeping whichever of over 100 local disturbances lowered it, and r²SCAN+rVV10 relaxed it to zero stress. Plain r²SCAN then relaxed its atoms once more. Each site is a random Si atom of a cell. The film only relaxes about the defect, and isn't melted or annealed with it, so an impurity that was there during growth may be bonded otherwise. Our plane-wave PAW DFT code relaxed each charge at fixed volume and spin, first in r²SCAN (500 eV) from distorted starts and from the neighbouring charges' structures, and then in HSE06 (450 eV) from the best of those, at Γ. Spin–orbit coupling and zero-point motion are left out. Charged cells have Kumagai and Oba's correction, and vertical levels that of Gake et al., both in our own code, with the film's dielectric constants from perturbation theory in r²SCAN, at Γ in one to three of its cells.", "known_error": "In our tests, mostly on vacancies, H and main-group guests in oxides and nitrides, a site's thermodynamic level in HSE06 moved by 0.05 eV in VASP at the same structures (root mean square), by 0.2 in a cell four times as large, and by 0.2 with 60% more starts, which moved a mean of six sites by 0.1. Most hardly moved, and a few by 1 eV or more. Those starts moved HSE06's vertical levels by 0.4 eV, and formation energies in both HSE06 and r²SCAN by 0.2, apart from two sites in Si₃N₄. Where we compared them, HSE06's gaps of such cells lay from about 1.5 eV under measured ones (SiO₂ and AlN) to about 1 over (Nb₂O₅), so whether a level near an edge is in a real film's gap isn't settled.", "check_against_measurements": "In HSE06, eleven vertical levels in amorphous oxides were 0.9 eV from measured absorption, photoemission and detrapping energies (root mean square), which misses our bar of 0.6, though an absorption also has the attraction that these leave out. The error in a change was 1.2 eV, against 2.1 for predicting none. HSE06's thermodynamic levels in two silicate glasses failed against redox potentials in melts: under 80% of pairs were in order, and changes were worse than predicting none. A melt compensates each charge and these cells don't, and the errors follow the defect's charge, by about 1 eV for each unit.", "definitions": "A level is the Fermi level at which two relaxed charges are equal in energy, whatever barrier lies between them. A vertical level keeps the atoms of its first charge, and has no attraction between electron and hole. Each method's edges are its own highest filled and lowest empty levels of the same cell with nothing added. They can be tail states, and they and the film's own traps can lie on the miscoordinated atoms that a fast quench leaves. U is the level at which a charge gains an electron less that at which it loses one. It is given only at sites where every carrier is on or beside the defect, and the spin on the Ge changes in both steps with no bond between anions made or broken, so its mean needn't be the difference of the mean levels. A carrier counts as spread if under about half of it lies in a sphere of 15 atoms' volume. So small a cell can't hold a shallow, hydrogen-like state. A state with no unpaired electron is spin-restricted. Each method has its own state of each charge, which is the lowest that it found, except that one with a spread carrier has to be 0.7 eV lower to count, and one with a carrier trapped elsewhere 0.5 eV. Charges that weren't tried can be lower, as the film itself can trap further carriers. A bond is any contact within 0.45 Å of the covalent radii's sum that no third atom bridges at over 80°. Formation energies have the Fermi level at the method's own valence edge, and exchange atoms with Ge and Si. They leave out what the glass itself gained, where undoing the defect shows a gain. If the Ge held all the change, its formal valence would be the charge plus 4. An atom's spin or share is that in its Voronoi cell.", "charges_tried": ["+1", "0", "−1", "−2"], "site": "3 of 6", "place_angstrom": [9.64, 3.15, 10.04], "bonds_of_the_Si_that_was_there_in_r2scan": "O at 1.58, O at 1.60, O at 1.66, O at 1.68 Å", "the_host_cells_atoms_by_number_of_bonds_in_r2scan": {"O": {"2": 35, "3": 36, "4": 1}, "Si": {"4": 18}, "Zr": {"5": 2, "6": 12, "7": 4}}, "structure_before_relaxing_made_from_the_r2scan_host": {"lattice_angstrom": [[10.848, -0.002, -0.094], [0.002, 11.508, -0.171], [-0.094, -0.176, 11.243]], "positions_angstrom": {"O1": [0.78, 3.13, 5.16], "O2": [8.02, 4.83, 6.69], "O3": [3.99, 6.51, 6.01], "O4": [7.89, 0.67, 5.81], "O5": [2.69, 11.34, 8.39], "O6": [3.62, 6.67, 0.74], "O7": [9.21, 7.22, 9.17], "O8": [5.0, 9.96, 8.96], "O9": [8.06, 8.43, 2.76], "O10": [6.27, 6.5, 0.48], "O11": [8.39, 2.78, 8.98], "O12": [2.01, 3.77, 9.98], "O13": [9.93, 1.72, 6.6], "O14": [1.41, 6.09, 8.55], "O15": [4.26, 0.64, 5.85], "O16": [6.31, 8.15, 7.55], "O17": [3.59, 4.4, 3.79], "O18": [5.92, 10.49, 6.37], "O19": [2.33, 8.51, 7.72], "O20": [8.98, 3.4, 0.19], "O21": [10.34, 4.21, 2.33], "O22": [10.35, 4.62, 9.74], "O23": [9.97, 0.84, 4.06], "O24": [1.38, 7.99, 1.55], "O25": [10.65, 4.18, 7.25], "O26": [-0.04, 9.41, 8.21], "O27": [10.43, 7.43, 3.07], "O28": [1.72, 0.41, 10.93], "O29": [10.73, 1.99, 9.95], "O30": [5.35, 2.07, 4.16], "O31": [4.7, 7.31, 9.29], "O32": [9.02, 5.8, 1.0], "O33": [6.46, 0.85, 8.43], "O34": [1.26, 10.71, 3.89], "O35": [2.81, 1.86, 3.83], "O36": [6.04, 3.16, 10.44], "O37": [8.55, 5.71, 4.28], "O38": [10.49, 9.04, 5.04], "O39": [7.59, 8.79, 5.36], "O40": [4.85, 2.76, 1.59], "O41": [5.09, 6.25, 2.82], "O42": [9.86, 6.91, 6.44], "O43": [4.05, 2.05, 8.38], "O44": [5.1, 8.67, 1.5], "O45": [7.59, 5.12, 9.41], "O46": [1.25, 6.22, -0.11], "O47": [9.02, -0.09, 9.77], "O48": [3.81, 4.74, 8.21], "O49": [2.45, 8.43, 10.49], "O50": [1.62, 5.68, 3.09], "O51": [8.16, 10.02, 7.68], "O52": [7.44, 3.96, 2.23], "O53": [3.29, 8.52, 3.32], "O54": [0.8, 0.64, 2.0], "O55": [7.84, 10.41, 0.95], "O56": [4.06, 1.56, -0.35], "O57": [8.59, 3.05, 4.76], "O58": [6.32, 4.44, 4.81], "O59": [9.15, 1.08, 1.29], "O60": [1.45, 2.14, 7.64], "O61": [3.57, 10.86, 1.86], "O62": [10.12, 10.1, 2.32], "O63": [6.59, 1.1, 0.5], "O64": [7.26, 12.07, 2.9], "O65": [7.05, 8.5, 10.0], "O66": [6.07, 3.52, 7.81], "O67": [5.33, 10.14, 3.67], "O68": [1.95, 2.95, 1.56], "O69": [1.73, 7.52, 5.07], "O70": [9.23, 8.39, 0.35], "O71": [3.9, 3.2, 6.08], "O72": [0.03, 9.95, 10.64], "Si73": [4.3, 9.6, 2.57], "Si74": [7.0, 9.33, 6.71], "Si75": [2.3, 7.48, 0.33], "Si76": [6.91, 3.65, 9.17], "Si77": [5.07, 7.05, 1.38], "Si78": [0.38, 2.84, 6.69], "Si79": [5.72, 8.52, 9.04], "Si80": [8.79, 9.31, 1.65], "Si81": [0.07, 11.42, 3.08], "Si82": [4.45, 3.42, 7.59], "Si83": [8.87, 4.24, 1.58], "Si84": [7.67, 0.48, 1.53], "Si85": [1.13, 5.06, 9.76], "Si86": [9.09, 1.59, 5.17], "Si87": [3.94, 2.0, 4.99], "Si88": [7.89, 4.5, 5.12], "Si89": [5.47, 2.21, 0.18], "Zr90": [10.52, 0.35, 11.28], "Zr91": [8.9, 7.65, 4.44], "Zr92": [1.15, 8.77, 3.56], "Zr93": [3.38, 6.45, 4.18], "Zr94": [7.85, 6.7, 10.78], "Zr95": [2.25, 1.83, 9.44], "Zr96": [9.21, 9.27, 9.5], "Zr97": [0.13, 6.18, 1.83], "Zr98": [3.42, 6.66, 7.9], "Zr99": [1.64, 3.61, 3.38], "Zr100": [9.36, 5.58, 7.84], "Zr101": [8.28, 0.62, 8.04], "Zr102": [1.72, 9.8, 9.26], "Zr103": [4.66, 0.03, 7.9], "Zr104": [5.54, 4.06, 3.07], "Zr105": [2.9, 1.21, 1.49], "Zr106": [0.54, 8.17, 6.65], "Zr107": [6.13, 11.68, 4.51], "Ge108": [9.64, 3.15, 10.04]}}, "gap_in_hse06_ev": 5.61, "gap_in_r2scan_ev": 4.39, "levels": [{"charges": "+1/0", "above_valence_edge_in_hse06_ev": 0.69, "below_conduction_edge_in_hse06_ev": 4.92, "above_valence_edge_in_r2scan_ev": -0.01, "notes_on_hse06": ["Here a carrier lies mainly on the film's atoms beyond the defect's first neighbours at charge +1, in a trap that the film has anyway or that the defect made."]}, {"charges": "0/−1", "above_valence_edge_in_hse06_ev": 4.82, "below_conduction_edge_in_hse06_ev": 0.79, "above_valence_edge_in_r2scan_ev": 3.83}, {"charges": "−1/−2", "above_valence_edge_in_hse06_ev": 3.07, "below_conduction_edge_in_hse06_ev": 2.53, "above_valence_edge_in_r2scan_ev": 2.33}, {"charges": "0/−2", "above_valence_edge_in_hse06_ev": 3.95, "below_conduction_edge_in_hse06_ev": 1.66, "above_valence_edge_in_r2scan_ev": 3.08}], "vertical_levels": [{"from_charge": "−1", "to_charge": "0", "above_valence_edge_in_hse06_ev": 2.52, "below_conduction_edge_in_hse06_ev": 3.09}, {"from_charge": "−1", "to_charge": "−2", "above_valence_edge_in_hse06_ev": 5.74, "below_conduction_edge_in_hse06_ev": -0.13, "notes_on_hse06": ["Here it lies within the conduction band."]}, {"from_charge": "−2", "to_charge": "−1", "above_valence_edge_in_hse06_ev": 1.07, "below_conduction_edge_in_hse06_ev": 4.54}], "u_by_charge_in_hse06_ev": {"−1": -1.74}, "states_in_hse06": [{"charge": "+1", "unpaired_electrons": 1, "carriers": "some trapped elsewhere in the film", "lowest_of_the_charges_tried_at_fermi_levels": "below 0.69 eV", "formation_energy_in_r2scan_ev": 3.73, "correction_included_in_hse06_ev": 0.22, "bonds_of_the_added_Ge": "O at 1.71, O at 1.72, O at 1.76, O at 1.79 Å", "atoms_with_most_spin": [{"atom": "O17", "spin": 0.79, "from_the_added_atom_angstrom": 7.0, "bonds": "Zr at 2.21, Zr at 2.25, Zr at 2.34 Å"}, {"atom": "O50", "spin": 0.11, "from_the_added_atom_angstrom": 5.6, "bonds": "Zr at 2.05, Zr at 2.08, Zr at 2.23 Å"}], "other_minima": [{"uncorrected_energy_over_this_in_hse06_ev": 0.25, "unpaired_electrons": 1}, {"uncorrected_energy_over_this_in_hse06_ev": 0.3, "unpaired_electrons": 1}], "unpaired_electrons_tried_in_either_method": [1], "starts": {"HSE06": 3, "r²SCAN": 10}, "largest_force_ev_per_angstrom": 0.025, "relaxed_positions_of_atoms_that_moved_over_0.15_angstrom": {"O9": [8.11, 8.29, 2.74], "O17": [3.54, 4.41, 3.97], "O22": [10.36, 4.78, 9.81], "O25": [10.57, 4.04, 7.45], "O50": [1.81, 5.58, 3.07], "O55": [7.63, 10.36, 1.14], "O59": [9.11, 0.9, 1.24], "O64": [7.26, 12.22, 2.93], "Zr93": [3.4, 6.59, 4.26]}}, {"charge": "0", "unpaired_electrons": 0, "lowest_of_the_charges_tried_at_fermi_levels": "above 0.69 eV and below 3.95 eV", "formation_energy_in_r2scan_ev": 3.73, "bonds_of_the_added_Ge": "O at 1.70, O at 1.71, O at 1.76, O at 1.80 Å", "unpaired_electrons_tried_in_either_method": [0], "starts": {"HSE06": 1, "r²SCAN": 10}, "largest_force_ev_per_angstrom": 0.017, "relaxed_positions_of_atoms_that_moved_over_0.15_angstrom": {"O25": [10.62, 4.09, 7.38], "O55": [7.67, 10.39, 1.05]}}, {"charge": "−1", "unpaired_electrons": 1, "carriers": "on or beside the defect", "formation_energy_in_r2scan_ev": 7.56, "correction_included_in_hse06_ev": 0.09, "bonds_of_the_added_Ge": "O at 1.76, O at 1.78, O at 1.93, O at 1.96 Å", "atoms_with_most_spin": [{"atom": "Ge108", "spin": 0.41}, {"atom": "O22", "spin": 0.16, "from_the_added_atom_angstrom": 1.9, "bonds": "Si at 1.64, Ge at 1.93, Zr at 2.27 Å"}, {"atom": "O11", "spin": 0.14, "from_the_added_atom_angstrom": 2.0, "bonds": "Si at 1.66, Ge at 1.96, Zr at 2.11 Å"}], "other_minima": [{"uncorrected_energy_over_this_in_hse06_ev": 0.14, "unpaired_electrons": 1}], "unpaired_electrons_tried_in_either_method": [1], "starts": {"HSE06": 3, "r²SCAN": 14}, "largest_force_ev_per_angstrom": 0.037, "relaxed_positions_of_atoms_that_moved_over_0.15_angstrom": {"O2": [8.12, 4.67, 6.72], "O6": [3.7, 6.81, 0.84], "O11": [8.05, 2.49, 8.97], "O14": [1.54, 6.23, 8.55], "O22": [10.46, 5.01, 9.83], "O25": [10.82, 4.26, 7.28], "O33": [6.27, 0.71, 8.49], "O44": [5.21, 8.73, 1.61], "O46": [1.46, 6.29, -0.08], "O49": [2.5, 8.56, 10.56], "O55": [7.69, 10.36, 1.04], "Si75": [2.39, 7.59, 0.38], "Si85": [1.24, 5.2, 9.76], "Zr101": [8.08, 0.58, 8.07], "Ge108": [9.67, 3.25, 9.77]}}, {"charge": "−2", "unpaired_electrons": 0, "carriers": "on or beside the defect", "lowest_of_the_charges_tried_at_fermi_levels": "above 3.95 eV", "formation_energy_in_r2scan_ev": 9.89, "correction_included_in_hse06_ev": 0.48, "bonds_of_the_added_Ge": "O at 1.77, O at 1.90, O at 1.94, Zr at 2.79 Å", "unpaired_electrons_tried_in_either_method": [0, 2], "starts": {"HSE06": 1, "r²SCAN": 22}, "largest_force_ev_per_angstrom": 0.023, "relaxed_positions_of_atoms_that_moved_over_0.15_angstrom": {"O1": [0.5, 3.49, 5.07], "O2": [8.19, 4.66, 6.74], "O3": [3.86, 6.47, 6.1], "O5": [2.74, 11.24, 8.28], "O12": [1.73, 3.46, 9.88], "O13": [9.93, 1.81, 6.45], "O15": [4.4, 0.78, 6.0], "O17": [3.58, 4.47, 3.95], "O20": [8.48, 3.67, 0.29], "O22": [10.29, 4.7, 9.91], "O23": [10.0, 0.94, 3.93], "O25": [10.77, 4.11, 7.47], "O28": [1.67, 0.35, 10.74], "O29": [10.75, 0.92, 8.93], "O30": [5.26, 2.18, 4.2], "O32": [9.03, 6.01, 1.1], "O33": [6.66, 0.84, 8.34], "O34": [1.16, 10.74, 3.74], "O35": [2.65, 1.98, 4.3], "O37": [8.64, 5.72, 4.41], "O40": [5.04, 3.25, 1.53], "O46": [1.41, 6.06, -0.05], "O47": [8.73, -0.28, 9.92], "O48": [3.86, 4.73, 8.47], "O52": [7.44, 4.3, 2.52], "O54": [0.68, 0.49, 1.76], "O55": [7.57, 10.43, 1.21], "O56": [4.12, 1.54, -0.14], "O57": [8.46, 3.03, 4.68], "O58": [6.33, 4.6, 4.96], "O60": [1.59, 2.14, 7.14], "O62": [9.96, 10.07, 2.34], "O63": [6.54, 1.22, 0.68], "O64": [7.32, 12.28, 3.01], "O67": [5.25, 10.37, 3.65], "O68": [2.04, 2.78, 1.74], "O70": [9.08, 8.53, 0.3], "O71": [3.99, 3.36, 6.26], "Si78": [0.33, 2.94, 6.55], "Si80": [8.63, 9.32, 1.66], "Si81": [-0.04, 11.42, 2.91], "Si82": [4.48, 3.44, 7.79], "Si83": [8.75, 4.45, 1.67], "Si85": [1.09, 4.91, 9.8], "Si87": [3.94, 2.14, 5.21], "Si89": [5.46, 2.35, 0.27], "Zr90": [10.41, 0.33, 10.99], "Zr95": [1.94, 1.61, 8.99], "Zr100": [9.41, 5.48, 7.96], "Zr101": [8.57, 0.68, 8.1], "Zr103": [4.85, 0.1, 7.98], "Zr104": [5.53, 4.16, 3.21], "Zr105": [2.71, 1.02, 1.22], "Zr107": [6.13, 11.82, 4.57], "Ge108": [9.7, 2.98, 10.46]}}]}